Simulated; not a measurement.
{"formula": "C8H5NO6", "space_group": "C2/c", "property": "relaxed structure and formation energy", "method": {"name": "r²SCAN+rVV10", "program": "dft", "known_error": "On molecular and organic crystals with hydrogen in our tests, none with a Hubbard U, it put 14 formation energies 0.1 eV per atom below their measured enthalpies, and made volumes 5% too small, on average. Its competing phases and elements may have used any of our builds. Put on one zero, their energies agreed within 0.13 meV per atom in nine of ten, but about one magnetic run in fifty ended in another state."}, "notes": ["The hull is built from a list of measured and predicted phases of these elements, in the same method. Most of those were relaxed by a learned potential and then loosely by DFT, which in a few left the potential's cell as it was.", "The formation energy leaves out zero-point energy, which matters with so much hydrogen.", "The cohesive energy is relative to free atoms, and not to free molecules.", "An organic compound can lie far above the hull and still keep, since its bonds change only over high barriers.", "The groups are judged by their atoms' distances, and leave out bonds to metals.", "A label such as C1 counts that element's sites, in the structure's order.", "The formation energy is relative to graphite, H₂ molecules, O₂ molecules and N₂ molecules.", "Our list of phases has no other structure of this formula, so none was compared.", "In a crystal of molecules, the gap in r²SCAN+rVV10 was typically 35 to 45% narrower than by G₀W₀ in our tests."], "structure": {"cell": {"a": 5.389, "b": 14.28, "c": 10.939, "beta": 100.2}, "sites": [["C", "4e", 0, 0.0669, 0.25], ["C", "4e", 0, 0.2604, 0.25], ["C", "8f", 0.1475, 0.2119, 0.1797], ["C", "8f", 0.148, 0.1141, 0.1776], ["C", "8f", 0.1976, 0.437, 0.9004], ["H", "4e", 0, 0.3361, 0.25], ["H", "8f", 0.0606, 0.4228, 0.5022], ["H", "8f", 0.2638, 0.2496, 0.1253], ["O", "8f", 0.0349, 0.3841, 0.9437], ["O", "8f", 0.1703, 0.075, 0.8196], ["O", "8f", 0.2231, 0.4784, 0.4205], ["N", "4e", 0, 0.9636, 0.25]], "relaxed_in": "r²SCAN+rVV10", "before_relaxation": {"source": "a measured one from the Crystallography Open Database", "space_group": "C2/c", "cell": {"a": 5.476, "b": 14.377, "c": 11.143, "beta": 99.1}, "sites": [["C", "4e", 0, 0.0658, 0.25], ["C", "4e", 0, 0.2574, 0.25], ["C", "8f", 0.1455, 0.2092, 0.1802], ["C", "8f", 0.1466, 0.1125, 0.1779], ["C", "8f", 0.2, 0.4383, 0.8995], ["H", "4e", 0, 0.3234, 0.25], ["H", "8f", 0.042, 0.4156, 0.515], ["H", "8f", 0.2461, 0.2427, 0.1331], ["O", "8f", 0.0421, 0.3839, 0.9429], ["O", "8f", 0.1665, 0.0756, 0.8175], ["O", "8f", 0.2212, 0.4787, 0.4201], ["N", "4e", 0, 0.9633, 0.25]]}}, "values": {"formation_energy_eV_per_atom": -0.449, "energy_above_hull_meV_per_atom": 345, "cohesive_energy_eV_per_atom": 5.21, "band_gap_eV": 3.55, "gap_is_direct": false, "least_direct_gap_eV": 3.57, "density_g_per_cm3": 1.69, "volume_Å3_per_atom": 10.36, "magnetic_order": "none", "covalent_groups_of_non_metals_per_formula_unit": {"C8H5NO6": 1}, "dimensions_of_bonding": 0, "is_polar": false, "nearest_neighbours_Å": {"H–O": 1.01, "C–H": 1.08, "O–N": 1.22, "C–O": 1.23, "C–C": 1.39}, "neighbours": {"C1": "2 C at 1.39 Å and 1 N at 1.48 Å", "C2 and C3": "1 H at 1.08 Å and 2 C at 1.39 to 1.40 Å (C–C–C 120 to 121°)", "C4": "3 C (1 at 1.39, 1 at 1.40 and 1 at 1.48 Å)", "C5": "2 O at 1.23 and 1.31 Å (124° apart) and 1 C at 1.48 Å", "H1 and H3": "1 C at 1.08 Å", "H2": "1 O at 1.01 Å, facing 1 O at 1.57 Å (O–H···O 176°)", "O1": "1 H at 1.01 Å and 1 C at 1.31 Å", "O2": "1 N at 1.22 Å", "O3": "1 C at 1.23 Å", "N": "2 O at 1.22 Å (126° apart) and 1 C at 1.48 Å"}, "lowest_mixture_of_other_formulas": [{"formula": "NH4HCO3", "space_group": "Pccn", "share_of_atoms": 0.5, "formation_energy_eV_per_atom": -0.965, "structure_is_from": "the Materials Project"}, {"formula": "C", "share_of_atoms": 0.275}, {"formula": "CO2", "space_group": "Pa-3", "share_of_atoms": 0.225, "formation_energy_eV_per_atom": -1.384, "structure_is_from": "the Materials Project"}], "energy_above_that_mixture_meV_per_atom": 345}, "measured": ["Measured at 150 K: a = 5.476 Å, b = 14.377 Å, c = 11.143 Å and β = 99.10° (Li et al., Zeitschrift für Kristallographie - New Crystal Structures, 2020; COD 8105121). The relaxed volume is 4.3% smaller. In the measured cell, the relaxed fractional coordinates put every atom but H within 0.05 Å of its measured place, and every H within 0.22 Å. A measured place of H is often rough, above all where it was found with X-rays, which hardly see H and put it too near the atom that it is bonded to.", "Measured: volume 10.83 Å³/atom (150 K, diffraction)."], "notes_on_the_results": {"notes": ["DFT reaches this structure both by itself and after a learned potential has taken the relaxation's first steps. No distortion of lower symmetry was looked for, except any that an order of spins or orbitals brings, so the crystal may be unstable against one.", "The strongest bonds, judged by their lengths, form separate C₈H₅O₆N groups, and the shortest contact between those is H–O at 1.57 Å. Between atoms other than H it is O–O at 2.59 Å.", "No moments survive from a start with parallel spins.", "The band gap is indirect, from the zone-boundary point k = (0, 1, 0) to the zone-boundary point k = (0.5, 0.5, 0). The least direct gap lies at the zone-boundary point k = (0, 1, 0). Here k is in the reciprocal axes of the conventional cell."]}, "run_times": {"relaxation_and_ground_state": ["The learned potential PET-MAD, first guess at the structure, which DFT may not use (40 atoms): 13 s on 4 vCPUs (Intel Xeon).", "r²SCAN+rVV10 single point, 2 runs (40 atoms, 24 k-points, spin-polarised): 6 to 9 s each on 16 vCPUs.", "r²SCAN+rVV10 relaxation, 5 runs (40 atoms): from 5 s (30 k-points, 2 steps) to 16 s (108 k-points, 2 steps) on 16 vCPUs, summing to 45 s.", "r²SCAN+rVV10 single point with band energies, 2 runs (40 atoms, 30 k-points): 8 s (bands at 13 k-points) and 16 s (bands at 68 k-points) on 16 vCPUs (Intel Xeon).", "Together these used 23 vCPU-minutes."]}}